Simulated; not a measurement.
{"formula": "C24H34N2O10", "space_group": "P-1", "property": "refractive index and optical absorption", "method": {"name": "r²SCAN+rVV10 by independent particles, moved to HSE06's gap, without excitons, local fields, phonons or spin–orbit coupling", "program": "dft", "known_error": "In our tests on three crystals of molecules or rare-gas atoms the refractive index was 6 to 9% too high, partly because their relaxed cells are denser than the measured ones."}, "notes": ["Local fields, which are strong in a molecule or a molecular ion, would lower the index most along its bonds, and can halve the birefringence, though they hardly changed a carbonate's.", "The onsets rest on HSE06's gap, which is too narrow in such crystals, and leave out excitons, which lower a real edge and so take back much of that error, or reverse it. In our two tests, that gap lay 0.3 and 0.4 eV above the measured edge of absorption.", "Coordinates of k are in the reciprocal axes of the conventional cell.", "The remaining notes are on the crystal's structure and ground state.", "In a crystal of molecules, the gap in r²SCAN+rVV10 was typically 35 to 45% narrower than by G₀W₀ in our tests."], "caution": "The crystal's structure or ground state is in some doubt; see the notes after the results.", "structure": {"cell": {"a": 6.762, "b": 8.233, "c": 11.47, "alpha": 100.48, "beta": 99.74, "gamma": 100.6}, "sites": [["C", "2i", 0.0987, 0.1717, 0.307], ["C", "2i", 0.1681, 0.0808, 0.4019], ["C", "2i", 0.211, 0.6365, 0.3881], ["C", "2i", 0.2264, 0.8172, 0.4435], ["C", "2i", 0.2489, 0.1625, 0.5236], ["C", "2i", 0.2677, 0.8729, 0.0467], ["C", "2i", 0.2812, 0.2642, 0.2638], ["C", "2i", 0.2794, 0.3806, 0.8616], ["C", "2i", 0.3082, 0.8957, 0.5639], ["C", "2i", 0.3187, 0.0668, 0.6045], ["C", "2i", 0.3899, 0.9584, 0.9678], ["C", "2i", 0.3931, 0.446, 0.9923], ["H", "2i", -0.008, 0.0818, 0.2304], ["H", "2i", -0.0069, 0.7716, 0.0559], ["H", "2i", 0.0165, 0.2637, 0.3454], ["H", "2i", 0.0552, 0.5774, 0.3363], ["H", "2i", 0.0839, 0.8513, 0.2821], ["H", "2i", 0.2275, 0.3365, 0.1992], ["H", "2i", 0.2516, 0.5667, 0.4572], ["H", "2i", 0.3146, 0.6269, 0.3247], ["H", "2i", 0.2881, 0.3683, 0.6486], ["H", "2i", 0.2986, 0.518, 0.0404], ["H", "2i", 0.3084, 0.0497, 0.9348], ["H", "2i", 0.3587, 0.1735, 0.2193], ["H", "2i", 0.3639, 0.8217, 0.6259], ["H", "2i", 0.3925, 0.3518, 0.3393], ["H", "2i", 0.3846, 0.8626, 0.8866], ["H", "2i", 0.399, 0.3378, 0.0345], ["H", "2i", 0.384, 0.127, 0.6989], ["O", "2i", 0.0718, 0.813, 0.9941], ["O", "2i", 0.1153, 0.2665, 0.8416], ["O", "2i", 0.2534, 0.3269, 0.5555], ["O", "2i", 0.3418, 0.8606, 0.1488], ["O", "2i", 0.3512, 0.4415, 0.781], ["N", "2i", 0.1595, 0.9141, 0.3694]], "relaxed_in": "r²SCAN+rVV10", "starting_structure": "a measured one from the Crystallography Open Database"}, "values": {"refractive_index_at_long_wavelengths": 1.66, "electronic_permittivity": 2.77, "refractive_index_at_589_nm": 1.7, "refractive_index_at_589_nm_by_polarisation": {"at 14° from a": 1.57, "at 47° from c": 1.74, "at 30° from b": 1.79}, "birefringence_at_long_wavelengths": 0.18, "birefringence_at_589_nm": 0.219, "abbe_number": 24, "onset_of_direct_absorption_at_1_per_μm_eV": 3.91, "onset_above_band_gap_eV": 0.01, "onset_of_direct_absorption_at_10_per_μm_eV": 3.91, "direct_absorption_at_589_nm_per_μm": 0, "efficiency_of_an_ideal_solar_cell_0.5_μm_thick_by_direct_absorption_percent": 0.1}, "ground_state": {"method": "r²SCAN+rVV10", "program": "dft", "energy_above_hull_meV_per_atom": 124, "magnetic_order": "none"}, "notes_on_the_results": {"notes": ["Every transition is moved up by 0.82 eV, which makes the least direct gap 3.91 eV, as in HSE06. That is also its band gap.", "The transition across r²SCAN+rVV10's least direct gap, at the zone-boundary point k = (0.5, −0.5, 0), is weak: its Kane energy 2|p|²/m is 0.69 eV, as a mean over polarisations. The first transition at that point whose mean Kane energy is 1 eV or more lies 1.37 eV higher. But absorption is strong just above that gap, so the transition across the least direct gap doesn't describe the edge.", "Some polarisation reaches 1 per μm at 3.91 eV, and each has done so by 4.62 eV. But they don't all reach it at once until 4.87 eV.", "Up to 11 eV, the mean ε₂, smoothed by 0.1 eV, has 7 peaks, of which the lowest in energy and the most prominent are 1.4 at 4.3 eV, 1.7 at 5.9 eV, 2.5 at 7.8 eV and 1.4 at 9.1 eV.", "The remaining notes are on the crystal's structure and ground state.", "The crystal's relaxation moved far from the starting structure.", "Its volume ends 9% smaller and its cell's a ends 7% shorter than in the measured structure from which it began. The calculation leaves out thermal and zero-point expansion."]}, "run_times": {"this_property": ["HSE06 single point with band energies (70 atoms, 12 k-points, bands at 7 k-points): 40 s on 32 vCPUs (Intel Xeon).", "r²SCAN+rVV10 single point with independent-particle optics (70 atoms, 30 k-points, 256 bands, k·p interpolation between the k-points): 28 s on 16 vCPUs (AMD EPYC).", "r²SCAN+rVV10 single point with independent-particle optics (70 atoms, 30 k-points, 1 k-point for the optics, 94 empty bands): 20 s on 16 vCPUs (AMD EPYC).", "Together these used 34 vCPU-minutes."]}}